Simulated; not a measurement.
{"series": "Core levels after adsorption of the secondary amines on bare Cu(111)", "what_changes": "the alkyl groups", "about": "These values are gathered from the members' own records, and the series may have further members that aren't given here. A pair of members is compared in the methods that have both. The methods disagree on it if two put it in opposite orders, each by more than any stated margin, and it's otherwise too close to tell if one is within that margin. Signs are counted likewise. A percentage is null where the mean size is within the margin. Agreement between methods doesn't show that they're right.", "quantities": [{"quantity": "N 1s binding energy from the Fermi level, in eV", "methods_and_checks": ["Plane-wave PAW DFT in VASP 6.6.1, as the difference of total energies with and without a core hole, corrected on a surface for the hole's periodic images. Each functional takes the same structure, which r²SCAN+rVV10 in our DFT code relaxed, mostly from a learned potential's proposal. Each element's binding energies are tied to one measured line, so the functionals' agreement on their size shows little, and it's their changes between members that test them. The runs have a frozen core, and on our test molecules r²SCAN's 2p shifts of Al, Si, P and S were on average 6 to 7% larger than all-electron PySCF's, by up to 0.6 eV, and some metals' were off by as large a share or more. A small shift whose initial- and final-state parts nearly cancel can be off by a larger one. A member with unlike atoms of an element gives the sort that its note names. Unless the quantity names an element, that atom can be of another element from one member to the next, as the one that binds comes first. Outside metals each face has its own zero, its vacuum level, so a change of binding energy between faces includes that of their potentials, and spectra wouldn't show it as it stands. Members can differ in their site and coverage, and their own records have the known errors."], "members": [{"member": "HNMe2", "note": "1s of N in HNMe2, bonded to H and 2 C, and to Cu of the surface; its sort is unchecked against measurements", "r²SCAN": 399.85, "RPBE": 399.89, "PBEsol": 399.88}, {"member": "HNEtMe", "note": "1s of N in HNEtMe, bonded to H and 2 C, and to Cu of the surface; its sort is unchecked against measurements", "r²SCAN": 399.66, "RPBE": 399.7, "PBEsol": 399.69}, {"member": "HNEt2", "note": "1s of N in HNEt2, bonded to H and 2 C, and to Cu of the surface; its sort is unchecked against measurements", "r²SCAN": 399.54, "RPBE": 399.58, "PBEsol": 399.58}], "agreement": {"margin": 0.1, "all methods": {"on_each_member's_sign": {"agree": 3, "disagree": 0}, "on_each_pair's_order": {"agree": 3, "disagree": 0}}, "RPBE against r²SCAN": {"on_each_member's_sign": {"agree": 3, "disagree": 0}, "on_each_pair's_order": {"agree": 3, "disagree": 0}, "mean_difference": 0.04, "mean_absolute_difference_as_percent_of_the_mean_size": 0.0, "mean_absolute_difference_in_changes_between_members_as_percent_of_their_mean_size": 0.0}, "PBEsol against r²SCAN": {"on_each_member's_sign": {"agree": 3, "disagree": 0}, "on_each_pair's_order": {"agree": 3, "disagree": 0}, "mean_difference": 0.0333, "mean_absolute_difference_as_percent_of_the_mean_size": 0.0, "mean_absolute_difference_in_changes_between_members_as_percent_of_their_mean_size": 3.2}}}, {"quantity": "shift of the named atom's line from the free molecule's, in eV", "methods_and_checks": ["Plane-wave PAW DFT in VASP 6.6.1, as the difference of total energies with and without a core hole, corrected on a surface for the hole's periodic images. Each functional takes the same structure, which r²SCAN+rVV10 in our DFT code relaxed, mostly from a learned potential's proposal. Each element's binding energies are tied to one measured line, so the functionals' agreement on their size shows little, and it's their changes between members that test them. The runs have a frozen core, and on our test molecules r²SCAN's 2p shifts of Al, Si, P and S were on average 6 to 7% larger than all-electron PySCF's, by up to 0.6 eV, and some metals' were off by as large a share or more. A small shift whose initial- and final-state parts nearly cancel can be off by a larger one. A member with unlike atoms of an element gives the sort that its note names. Unless the quantity names an element, that atom can be of another element from one member to the next, as the one that binds comes first. Outside metals each face has its own zero, its vacuum level, so a change of binding energy between faces includes that of their potentials, and spectra wouldn't show it as it stands. Members can differ in their site and coverage, and their own records have the known errors."], "members": [{"member": "HNMe2", "note": "1s of N in HNMe2, bonded to H and 2 C, and to Cu of the surface; counted from free HNMe2's N bonded to H and 2 C; its sort is unchecked against measurements", "r²SCAN": -0.16, "RPBE": -0.34, "PBEsol": -0.16}, {"member": "HNEtMe", "note": "1s of N in HNEtMe, bonded to H and 2 C, and to Cu of the surface; counted from free HNEtMe's N bonded to H and 2 C; its sort is unchecked against measurements", "r²SCAN": -0.13, "RPBE": -0.31, "PBEsol": -0.13}, {"member": "HNEt2", "note": "1s of N in HNEt2, bonded to H and 2 C, and to Cu of the surface; counted from free HNEt2's N bonded to H and 2 C; its sort is unchecked against measurements", "r²SCAN": -0.05, "RPBE": -0.21, "PBEsol": -0.04}], "agreement": {"margin": 0.1, "all methods": {"on_each_member's_sign": {"agree": 2, "disagree": 0, "too_close_to_tell": 1}, "on_each_pair's_order": {"agree": 1, "disagree": 0, "too_close_to_tell": 2}}, "RPBE against r²SCAN": {"on_each_member's_sign": {"agree": 2, "disagree": 0, "too_close_to_tell": 1}, "on_each_pair's_order": {"agree": 1, "disagree": 0, "too_close_to_tell": 2}, "mean_difference": -0.173, "mean_absolute_difference_as_percent_of_the_mean_size": 152.9, "mean_absolute_difference_in_changes_between_members_as_percent_of_their_mean_size": null}, "PBEsol against r²SCAN": {"on_each_member's_sign": {"agree": 2, "disagree": 0, "too_close_to_tell": 1}, "on_each_pair's_order": {"agree": 1, "disagree": 0, "too_close_to_tell": 2}, "mean_difference": 0.00333, "mean_absolute_difference_as_percent_of_the_mean_size": 2.9, "mean_absolute_difference_in_changes_between_members_as_percent_of_their_mean_size": null}}}, {"quantity": "C 1s binding energy from the Fermi level, in eV", "methods_and_checks": ["Plane-wave PAW DFT in VASP 6.6.1, as the difference of total energies with and without a core hole, corrected on a surface for the hole's periodic images. Each functional takes the same structure, which r²SCAN+rVV10 in our DFT code relaxed, mostly from a learned potential's proposal. Each element's binding energies are tied to one measured line, so the functionals' agreement on their size shows little, and it's their changes between members that test them. The runs have a frozen core, and on our test molecules r²SCAN's 2p shifts of Al, Si, P and S were on average 6 to 7% larger than all-electron PySCF's, by up to 0.6 eV, and some metals' were off by as large a share or more. A small shift whose initial- and final-state parts nearly cancel can be off by a larger one. A member with unlike atoms of an element gives the sort that its note names. Unless the quantity names an element, that atom can be of another element from one member to the next, as the one that binds comes first. Outside metals each face has its own zero, its vacuum level, so a change of binding energy between faces includes that of their potentials, and spectra wouldn't show it as it stands. Members can differ in their site and coverage, and their own records have the known errors."], "members": [{"member": "HNMe2", "note": "1s of C in HNMe2, bonded to 3 H and N; its sort is unchecked against measurements", "r²SCAN": 285.82, "RPBE": 285.82, "PBEsol": 285.7}, {"member": "HNEtMe", "note": "1s of C in HNEtMe, bonded to 3 H and N; its sort is unchecked against measurements", "r²SCAN": 285.81, "RPBE": 285.81, "PBEsol": 285.69}, {"member": "HNEt2", "note": "1s of C in HNEt2, bonded to 2 H, N and C; its own record has a doubt; its sort is unchecked against measurements. With a hole in every cell the work function is under 2 eV, so the species probably draws too many electrons.", "r²SCAN": 285.81, "RPBE": 285.81, "PBEsol": 285.72}], "agreement": {"margin": 0.1, "all methods": {"on_each_member's_sign": {"agree": 3, "disagree": 0}, "on_each_pair's_order": {"agree": 0, "disagree": 0, "too_close_to_tell": 3}}, "RPBE against r²SCAN": {"on_each_member's_sign": {"agree": 3, "disagree": 0}, "on_each_pair's_order": {"agree": 0, "disagree": 0, "too_close_to_tell": 3}, "mean_difference": 0.0, "mean_absolute_difference_as_percent_of_the_mean_size": 0.0, "mean_absolute_difference_in_changes_between_members_as_percent_of_their_mean_size": null}, "PBEsol against r²SCAN": {"on_each_member's_sign": {"agree": 3, "disagree": 0}, "on_each_pair's_order": {"agree": 0, "disagree": 0, "too_close_to_tell": 3}, "mean_difference": -0.11, "mean_absolute_difference_as_percent_of_the_mean_size": 0.0, "mean_absolute_difference_in_changes_between_members_as_percent_of_their_mean_size": null}}}, {"quantity": "shift from the substrate's own line, of a surface atom that the species has changed, in eV", "methods_and_checks": ["Plane-wave PAW DFT in VASP 6.6.1, as the difference of total energies with and without a core hole, corrected on a surface for the hole's periodic images. Each functional takes the same structure, which r²SCAN+rVV10 in our DFT code relaxed, mostly from a learned potential's proposal. Each element's binding energies are tied to one measured line, so the functionals' agreement on their size shows little, and it's their changes between members that test them. The runs have a frozen core, and on our test molecules r²SCAN's 2p shifts of Al, Si, P and S were on average 6 to 7% larger than all-electron PySCF's, by up to 0.6 eV, and some metals' were off by as large a share or more. A small shift whose initial- and final-state parts nearly cancel can be off by a larger one. A member with unlike atoms of an element gives the sort that its note names. Unless the quantity names an element, that atom can be of another element from one member to the next, as the one that binds comes first. Outside metals each face has its own zero, its vacuum level, so a change of binding energy between faces includes that of their potentials, and spectra wouldn't show it as it stands. Members can differ in their site and coverage, and their own records have the known errors."], "members": [{"member": "HNMe2", "note": "2p3/2 of surface Cu bonded to 9 Cu, and to N of the species; its sort is unchecked against measurements", "r²SCAN": -0.33, "RPBE": -0.32, "PBEsol": -0.32}, {"member": "HNEtMe", "note": "2p3/2 of surface Cu bonded to 9 Cu, and to N of the species; its sort is unchecked against measurements", "r²SCAN": -0.32, "RPBE": -0.32, "PBEsol": -0.32}, {"member": "HNEt2", "note": "2p3/2 of surface Cu bonded to 9 Cu, and to N of the species; its sort is unchecked against measurements", "r²SCAN": -0.33, "RPBE": -0.33, "PBEsol": -0.33}], "agreement": {"margin": 0.1, "all methods": {"on_each_member's_sign": {"agree": 3, "disagree": 0}, "on_each_pair's_order": {"agree": 0, "disagree": 0, "too_close_to_tell": 3}}, "RPBE against r²SCAN": {"on_each_member's_sign": {"agree": 3, "disagree": 0}, "on_each_pair's_order": {"agree": 0, "disagree": 0, "too_close_to_tell": 3}, "mean_difference": 0.00333, "mean_absolute_difference_as_percent_of_the_mean_size": 1.0, "mean_absolute_difference_in_changes_between_members_as_percent_of_their_mean_size": null}, "PBEsol against r²SCAN": {"on_each_member's_sign": {"agree": 3, "disagree": 0}, "on_each_pair's_order": {"agree": 0, "disagree": 0, "too_close_to_tell": 3}, "mean_difference": 0.00333, "mean_absolute_difference_as_percent_of_the_mean_size": 1.0, "mean_absolute_difference_in_changes_between_members_as_percent_of_their_mean_size": null}}}]}